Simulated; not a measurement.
{"formula": "AgTiVO5", "space_group": "C2/c", "property": "Seebeck coefficient against doping and temperature", "of": {"carriers": "holes"}, "method": {"name": "Boltzmann equation at a constant relaxation time, on r²SCAN's bands with spin–orbit coupling", "program": "The DFT code and BoltzTraP2 26.3.1", "known_error": "In our only tests with gaps over 1 eV in r²SCAN, on three oxides and TiCoSb, whose gaps reach 2.2 eV, it fell short of all 14 measured coefficients, typically by a third."}, "notes": ["BoltzTraP2 interpolated the bands from 132 k-points that symmetry leaves distinct, and misses further points near the edges by about 1 meV.", "Each mass is that of one parabolic band with as many holes and the same conductivity or Seebeck coefficient.", "The values without an axis are for grains of all orientations side by side. In so low a symmetry the axes are the conductivity's principal ones, which are found anew at each doping and temperature.", "While one sign of carrier conducts, the coefficient depends on how the relaxation time changes with energy, and not on its length. The second set of values has scattering in proportion to the density of states, which in doped crystals missed measurements by more, nearly always falling short, and sometimes had the wrong sign.", "Doping only moves the Fermi level in the static crystal's bands, which is crude at 10²¹ per cm³. Phonon drag and polarons are left out, and whether the crystal can be so doped or so heated isn't calculated.", "The remaining notes are on the crystal's structure and ground state.", "r²SCAN puts Cu's and Ag's filled d levels too high, so such a compound's gap is typically 0.8 to 1.5 eV too narrow, and can close."], "caution": "Some of these results are doubtful; see the notes after them.", "structure": {"cell": {"a": 6.849, "b": 8.91, "c": 7.201, "beta": 113.61}, "sites": [["Ag", "4e", 0, 0.3223, 0.25], ["Ti", "4a", 0, 0, 0], ["V", "4e", 0, 0.6787, 0.25], ["O", "4e", 0, 0.061, 0.25], ["O", "8f", 0.0977, 0.2067, 0.6161], ["O", "8f", 0.1994, 0.4328, 0.9123]], "relaxed_in": "r²SCAN", "starting_structure": "a calculated one from the Alexandria database"}, "values": {"net_doping_per_cm3": [1e+18, 1e+19, 1e+20, 1e+21], "seebeck_coefficient_microvolt_per_K": {"300 K": [772, 574, 375, 172], "600 K": [804, 606, 407, 204], "900 K": [795, 624, 426, 224]}, "seebeck_coefficient_with_scattering_by_density_of_states_microvolt_per_K": {"300 K": [767, 569, 370, 168], "600 K": [798, 599, 400, 197], "900 K": [590, 615, 418, 217]}, "seebeck_coefficient_by_axis_microvolt_per_K": {"best conducting": {"300 K": [765, 566, 368, 164], "600 K": [793, 594, 396, 192], "900 K": [781, 614, 415, 214]}, "second": {"300 K": [784, 585, 386, 182], "600 K": [814, 616, 417, 215], "900 K": [814, 632, 433, 232]}, "third": {"300 K": [770, 571, 373, 173], "600 K": [812, 613, 414, 214], "900 K": [783, 634, 436, 235]}}, "conductivity_over_relaxation_time_1e18_per_ohm_m_s": {"300 K": [0.0044, 0.044, 0.44, 4.2], "600 K": [0.0032, 0.032, 0.32, 3.0], "900 K": [0.0024, 0.024, 0.24, 2.2]}, "conductivity_over_relaxation_time_by_axis_1e18_per_ohm_m_s": {"best conducting": {"300 K": [0.0066, 0.066, 0.66, 6.2], "600 K": [0.0045, 0.045, 0.45, 4.1], "900 K": [0.0032, 0.032, 0.31, 2.9]}, "second": {"300 K": [0.0048, 0.048, 0.48, 4.8], "600 K": [0.0039, 0.039, 0.39, 3.7], "900 K": [0.003, 0.03, 0.3, 2.8]}, "third": {"300 K": [0.0017, 0.017, 0.17, 1.6], "600 K": [0.0013, 0.013, 0.13, 1.2], "900 K": [0.001, 0.0097, 0.097, 0.92]}}, "undoped_seebeck_coefficient_microvolt_per_K": {"900 K": -720}, "undoped_seebeck_coefficient_with_scattering_by_density_of_states_microvolt_per_K": {"900 K": -859}, "undoped_seebeck_coefficient_by_axis_microvolt_per_K": {"best conducting": {"900 K": -799}, "second": {"900 K": -557}, "third": {"900 K": -724}}, "undoped_conductivity_over_relaxation_time_1e18_per_ohm_m_s": {"900 K": 0.00083}, "undoped_conductivity_over_relaxation_time_by_axis_1e18_per_ohm_m_s": {"best conducting": {"900 K": 0.0014}, "second": {"900 K": 0.00068}, "third": {"900 K": 0.00046}}, "undoped_carriers_of_each_sign_per_cm3": {"900 K": 4.4e+16}, "fermi_level_below_the_valence_band_top_eV": {"300 K": [-0.18, -0.12, -0.06, 0.0], "600 K": [-0.41, -0.29, -0.17, -0.04], "900 K": [-0.65, -0.47, -0.29, -0.1]}, "conductivity_mass_in_electron_masses": {"300 K": [6.5, 6.5, 6.5, 6.7], "600 K": [8.8, 8.8, 8.8, 9.4], "900 K": [12, 12, 12, 13]}, "seebeck_mass_in_electron_masses": {"300 K": [8.7, 8.7, 8.6, 7.5], "600 K": [5.5, 5.5, 5.5, 5.0], "900 K": [4.3, 4.3, 4.2, 3.9]}, "highest_power_factor_over_relaxation_time_1e10_W_per_m_K2_s": {"300 K": 13, "600 K": 13, "900 K": 11}, "doping_at_that_power_factor_per_cm3": {"300 K": 9e+20, "600 K": 1e+21, "900 K": 1e+21}, "seebeck_coefficient_at_that_power_factor_microvolt_per_K": {"300 K": 186, "600 K": 204, "900 K": 224}, "gap_of_these_bands_eV": 1.57}, "ground_state": {"method": "r²SCAN", "program": "dft", "energy_above_hull_meV_per_atom": 27, "magnetic_order": "none"}, "notes_on_the_results": {"notes": ["The undoped crystal's own electrons and holes change the coefficient by 10 μV/K or more up to 10¹⁸ per cm³ at 900 K, and the second set's often at heavier doping and lower temperature too. Those values hang on the gap, and on giving electrons and holes the same relaxation time. r²SCAN usually makes a gap too narrow. HSE06 gives these bands a gap of 2.74 eV.", "The holes are so heavy that they may hop rather than move in bands, which the calculation assumes.", "The bands have a gap of 1.57 eV, against a gap of 1.61 eV without spin–orbit coupling.", "Within 0.3 eV of their top, the valence bands have maxima at Γ (one valley) and at the zone-boundary point k = (0, 0, 0.5) (one valley, 0.16 eV lower). Here k is in the reciprocal axes of the conventional cell. Valleys with a barrier of under 15 meV between them count as one.", "The undoped values hang on the gap, and the coefficient above all on the assumption that electrons and holes have the same relaxation time. At 900 K they hold only for a perfect crystal, since a real one's defects can outnumber so few carriers. At 900 K the coefficient can be tens of μV/K off, since the sums count no state over 18 kT from the Fermi level. At 300 and 600 K the gap is too wide for the sums to give them.", "The highest power factor is sought among the dopings of 10¹⁷ to 10²¹ per cm³ that give the coefficient the carriers' own sign, and leave the Fermi level within 0.5 eV of the gap. At 600 and 900 K it is still rising at one of those limits."]}, "run_times": {"this_property": ["r²SCAN+SOC single point with band energies, 2 runs (16 atoms, 48 k-points): 31 s (bands at 72 k-points) and 50 s (bands at 96 k-points) on 16 vCPUs (Intel Xeon).", "BoltzTraP2, band interpolation and Boltzmann transport (16 atoms, 14 bands, 132 irreducible k-points): 6 s on 4 vCPUs (AMD EPYC).", "BoltzTraP2, band interpolation and search for valleys (16 atoms, 14 bands, 132 irreducible k-points): 2 s on 4 vCPUs (AMD EPYC).", "Together these used 22 vCPU-minutes."]}}